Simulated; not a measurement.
{"formula": "Sn2Ta2O7", "space_group": "Fd-3m", "property": "relaxed structure and ground state", "method": {"name": "B3LYP", "program": "dft", "in_general": "The crystal is relaxed with density functional theory in a plane-wave PAW code, using B3LYP, a hybrid functional that was fitted to molecules, with a fifth of exact exchange, with spin. DFT starts from a learned potential's guess (PET-MAD or PET-OMat) where that lies near the starting structure, and from the starting structure too where the guess goes far. A few collinear magnetic orders are tried wherever a moment survives, and the relaxation keeps the starting symmetry unless such an order lowers it. All this is at 0 K, for perfectly ordered crystals, without zero-point energy, spin–orbit coupling, a Hubbard U or long-range dispersion forces. Here r²SCAN relaxes each crystal first and searches its magnetic orders. B3LYP then relaxes it again on a coarser k-mesh, and its energy is corrected to the usual mesh by the change that r²SCAN shows between the two. In HSE06, where we tested it, that leaves an error of about 2 meV per atom in an insulator, and up to 20 in a metal. Where both functionals give a crystal no moments and a gap of over 0.15 eV, and r²SCAN shows that the coarser mesh displaces its structure, that is corrected in the same way."}, "values": {"volume_Å3_per_atom": 14.01, "density_g_per_cm3": 7.66, "formation_energy_eV_per_atom": -2.386, "band_gap_eV": 2.83, "least_direct_gap_eV": 2.96, "magnetic_order": "none"}, "structure": {"origin_choice": 2, "cell": {"a": 10.723}, "sites": [["Sn", "16c", 0, 0, 0], ["Ta", "16d", 0.5, 0.5, 0.5], ["O", "8a", 0.125, 0.125, 0.125], ["O", "48f", 0.439, 0.125, 0.125]], "relaxed_in": "B3LYP", "starting_structure": "a calculated one from the Materials Project", "before_relaxation": {"space_group": "Fd-3m", "origin_choice": 2, "cell": {"a": 10.729}, "sites": [["Sn", "16c", 0, 0, 0], ["Ta", "16d", 0.5, 0.5, 0.5], ["O", "8a", 0.125, 0.125, 0.125], ["O", "48f", 0.438, 0.125, 0.125]]}}, "notes_on_the_results": {"notes": ["Relaxed Sn₂Ta₂O₇: space group Fd-3m, 22 atoms in the primitive cell, 14.01 Å³ per atom, 7.66 g/cm³", "Neighbours: Sn has 8 O (2 at 2.32 and 6 at 2.77 Å, the nearest two 180° apart). Ta has 6 O at 2.01 Å [TaO₆ octahedron]. O1 has 4 Sn at 2.32 Å. O2 has 2 Ta at 2.01 Å (142° apart) and 2 Sn at 2.77 Å. The shortest Sn–Sn distance is 3.79 Å, Sn–Ta 3.79 Å and Ta–Ta 3.79 Å.", "Formation energy: −2.386 eV per atom, from grey Sn (space group Fd-3m), bcc Ta (space group Im-3m) and O₂ molecules.", "Magnetism: no moments.", "r²SCAN had relaxed the crystal to 13.65 Å³ per atom.", "Band gap (B3LYP): 2.83 eV, indirect, from L to Γ. The least direct gap is 2.96 eV, at L. On this structure r²SCAN's gap is 1.71 eV, and its least direct gap is 1.85 eV."]}, "run_times": {"this_calculation": ["r²SCAN single point, 4 runs (22 atoms): from 4 s (16 k-points) to 8 s (5×5×5 k-mesh) on 4 vCPUs (AMD EPYC), summing to 27 s.", "r²SCAN relaxation (22 atoms, 3×3×3 k-mesh, 4 steps): 7 s on 4 vCPUs (AMD EPYC).", "B3LYP relaxation (22 atoms, 16 k-points, 5 steps): 31 s on 16 vCPUs (AMD EPYC).", "r²SCAN single point with band energies, 2 runs (22 atoms, 3×3×3 k-mesh): 8 s (bands at 21 k-points) and 13 s (bands at 8 k-points) on 4 vCPUs.", "B3LYP single point with band energies (22 atoms, 3×3×3 k-mesh, bands at 2 k-points): 19 s on 16 vCPUs (AMD EPYC).", "Together these used 17 vCPU-minutes."]}}